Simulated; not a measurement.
{"material": "amorphous In₂O₃", "defect": "Ge in place of In", "method": "These results are calculated by density functional theory, in the hybrid HSE06 unless a key names another functional. The film is modelled by 6 periodic cells, with no surface, which were chosen from 8 for a low energy and a wide gap. First the learned potential PET-MAD-S 1.6 quenched them from the melt at about 60 K/ps, with springs to keep hot anions from pairing. r²SCAN then aged each by keeping whichever of over 100 local disturbances lowered it, and r²SCAN+rVV10 relaxed it to zero stress. Plain r²SCAN then relaxed its atoms once more. Each site is a random In atom of a cell. The film only relaxes about the defect, and isn't melted or annealed with it, so an impurity that was there during growth may be bonded otherwise. Our plane-wave PAW DFT code relaxed each charge at fixed volume and spin, first in r²SCAN (500 eV) from distorted starts and from the neighbouring charges' structures, and then in HSE06 (450 eV) from the best of those, at the k-point (¼, ¼, ¼), with Γ too for the band edges. Spin–orbit coupling and zero-point motion are left out. Charged cells have Kumagai and Oba's correction, and vertical levels that of Gake et al., both in our own code, with the film's dielectric constants from perturbation theory in r²SCAN, at Γ in one to three of its cells.", "known_error": "In our tests, mostly on vacancies, H and main-group guests in oxides and nitrides, a site's thermodynamic level in HSE06 moved by 0.05 eV in VASP at the same structures (root mean square), by 0.2 in a cell four times as large, and by 0.2 with 60% more starts, which moved a mean of six sites by 0.1. Most hardly moved, and a few by 1 eV or more. Those starts moved HSE06's vertical levels by 0.4 eV, and formation energies in both HSE06 and r²SCAN by 0.2, apart from two sites in Si₃N₄. Where we compared them, HSE06's gaps of such cells lay from about 1.5 eV under measured ones (SiO₂ and AlN) to about 1 over (Nb₂O₅), so whether a level near an edge is in a real film's gap isn't settled.", "check_against_measurements": "In HSE06, eleven vertical levels in amorphous oxides were 0.9 eV from measured absorption, photoemission and detrapping energies (root mean square), which misses our bar of 0.6, though an absorption also has the attraction that these leave out. The error in a change was 1.2 eV, against 2.1 for predicting none. HSE06's thermodynamic levels in two silicate glasses failed against redox potentials in melts: under 80% of pairs were in order, and changes were worse than predicting none. A melt compensates each charge and these cells don't, and the errors follow the defect's charge, by about 1 eV for each unit.", "definitions": "A level is the Fermi level at which two relaxed charges are equal in energy, whatever barrier lies between them. A vertical level keeps the atoms of its first charge, and has no attraction between electron and hole. Each method's edges are its own highest filled and lowest empty levels of the same cell with nothing added. They can be tail states, and they and the film's own traps can lie on the miscoordinated atoms that a fast quench leaves. U is the level at which a charge gains an electron less that at which it loses one. It is given only at sites where every carrier is on or beside the defect, and the spin on the Ge changes in both steps with no bond between anions made or broken, so its mean needn't be the difference of the mean levels. A carrier counts as spread if under about half of it lies in a sphere of 15 atoms' volume. So small a cell can't hold a shallow, hydrogen-like state. A state with no unpaired electron is spin-restricted. Each method has its own state of each charge, which is the lowest that it found, except that one with a spread carrier has to be 0.7 eV lower to count, and one with a carrier trapped elsewhere 0.5 eV. Charges that weren't tried can be lower, as the film itself can trap further carriers. A bond is any contact within 0.45 Å of the covalent radii's sum that no third atom bridges at over 80°. Formation energies have the Fermi level at the method's own valence edge, and exchange atoms with Ge and tetragonal In. They leave out what the glass itself gained, where undoing the defect shows a gain. If the Ge held all the change, its formal valence would be the charge plus 3. An atom's spin or share is that in its Voronoi cell.", "charges_tried": ["+1", "0", "−1"], "site": "2 of 6", "place_angstrom": [9.64, 7.81, 4.27], "bonds_of_the_In_that_was_there_in_r2scan": "O at 2.11, O at 2.12, O at 2.14, O at 2.15, O at 2.24 Å", "the_host_cells_atoms_by_number_of_bonds_in_r2scan": {"In": {"5": 19, "6": 22, "7": 1}, "O": {"3": 18, "4": 45}}, "structure_before_relaxing_made_from_the_r2scan_host": {"lattice_angstrom": [[11.011, 0.068, -0.165], [0.068, 11.144, -0.133], [-0.165, -0.133, 11.095]], "positions_angstrom": {"In1": [7.03, -0.02, 6.07], "In2": [4.35, 1.04, 2.38], "In3": [1.5, 3.74, 6.11], "In4": [4.07, 0.59, 5.66], "In5": [9.76, 1.9, 5.85], "In6": [2.06, 3.99, 1.46], "In7": [8.96, 6.76, 9.19], "In8": [4.43, 3.68, 4.16], "In9": [1.28, 1.37, 3.25], "In10": [10.32, 9.56, 10.02], "In11": [4.22, 0.92, 9.65], "In12": [7.34, 2.62, 3.41], "In13": [8.69, 1.76, 9.04], "In14": [-0.02, 4.13, 9.11], "In15": [7.25, 8.34, 1.1], "In16": [4.7, 8.83, 3.57], "In17": [3.18, 4.11, 9.5], "In18": [10.09, 4.4, 3.82], "In19": [7.63, 0.73, 0.72], "In20": [4.25, 5.98, 6.35], "In21": [1.49, 9.85, 4.96], "In22": [9.9, 9.94, 6.85], "In23": [6.92, 6.03, 3.45], "In24": [5.56, 6.45, 9.33], "In25": [1.92, 6.56, 4.07], "In26": [0.68, 6.75, 7.15], "In27": [6.13, 3.58, 0.26], "In28": [6.62, 7.95, 6.31], "In29": [1.81, 6.92, 10.54], "In30": [9.26, 10.92, 3.19], "In31": [5.74, 3.12, 7.5], "In32": [9.79, 3.22, 0.81], "In33": [10.13, 6.5, 1.19], "In34": [7.06, 9.64, 9.37], "In35": [8.12, 4.97, 6.66], "In36": [1.24, 9.05, 1.87], "In37": [1.43, 0.95, 7.62], "In38": [1.14, 0.89, 10.77], "In39": [4.53, 5.98, 1.22], "In40": [3.15, 8.77, 7.74], "In41": [4.33, 9.76, 0.11], "O42": [5.11, 10.19, 2.05], "O43": [9.52, 5.24, 10.54], "O44": [8.65, 11.01, 9.92], "O45": [2.85, 0.16, 3.95], "O46": [2.54, 7.28, 6.13], "O47": [4.61, 4.86, 8.09], "O48": [2.59, 8.57, 3.64], "O49": [8.52, 7.2, 2.42], "O50": [8.08, 10.14, 1.71], "O51": [0.18, 7.49, 3.02], "O52": [2.35, 1.99, 9.32], "O53": [7.79, 3.33, 7.94], "O54": [5.53, 1.05, 7.16], "O55": [5.88, -0.08, 10.57], "O56": [8.72, 9.61, 4.87], "O57": [3.71, 6.19, 10.29], "O58": [3.35, 0.65, 0.51], "O59": [6.16, 1.99, 1.69], "O60": [5.39, 7.1, 4.83], "O61": [9.91, 8.45, 8.28], "O62": [7.83, 2.53, 10.87], "O63": [9.98, 5.62, 7.68], "O64": [8.27, 4.38, 2.69], "O65": [6.4, 5.63, 0.02], "O66": [8.12, 6.62, 5.2], "O67": [0.27, 2.66, 4.56], "O68": [1.69, 4.87, 7.91], "O69": [3.0, 2.7, 2.93], "O70": [0.55, 10.55, 0.57], "O71": [0.06, 2.7, 7.42], "O72": [5.48, 9.96, 5.2], "O73": [7.41, 9.51, 7.35], "O74": [1.59, 7.82, 8.71], "O75": [5.72, 7.46, 2.23], "O76": [2.99, 4.85, 5.04], "O77": [5.36, 1.8, 4.26], "O78": [8.74, 3.63, 5.21], "O79": [0.32, 10.54, 3.27], "O80": [2.81, 2.13, 6.41], "O81": [2.68, 5.85, 2.25], "O82": [4.92, 7.66, 7.63], "O83": [0.08, 0.13, 6.09], "O84": [0.31, 5.56, 5.18], "O85": [8.73, 0.65, 7.25], "O86": [5.87, 4.4, 5.75], "O87": [5.76, 8.32, 10.48], "O88": [10.94, 4.69, 1.92], "O89": [8.12, 1.07, 4.62], "O90": [10.43, 2.46, 10.0], "O91": [9.04, 1.66, 2.17], "O92": [0.21, 7.83, 0.25], "O93": [3.97, 3.93, 0.47], "O94": [3.68, 10.12, 9.2], "O95": [0.08, 8.41, 5.86], "O96": [0.82, 2.22, 1.38], "O97": [8.41, 8.28, 10.51], "O98": [1.36, 4.76, 10.62], "O99": [7.26, 6.47, 7.96], "O100": [0.39, 10.95, 8.88], "O101": [2.91, 8.42, 0.78], "O102": [5.14, 2.74, 9.5], "O103": [5.55, 4.65, 2.72], "O104": [2.72, 10.44, 6.56], "Ge105": [9.64, 7.81, 4.27]}}, "gap_in_hse06_ev": 2.09, "gap_in_r2scan_ev": 1.08, "levels": [{"charges": "+1/0", "above_valence_edge_in_hse06_ev": null, "below_conduction_edge_in_hse06_ev": null, "notes_on_hse06": ["Here there is no value, as a carrier is spread over the cell at charge 0."]}, {"charges": "0/−1", "above_valence_edge_in_hse06_ev": null, "below_conduction_edge_in_hse06_ev": null, "notes_on_hse06": ["Here there is no value, as a carrier is spread over the cell at charge 0 and −1."]}], "states_in_hse06": [{"charge": "+1", "unpaired_electrons": 0, "lowest_of_the_charges_tried_at_fermi_levels": "throughout the gap", "formation_energy_in_r2scan_ev": -1.28, "correction_included_in_hse06_ev": 0.02, "bonds_of_the_added_Ge": "O at 1.74, O at 1.78, O at 1.81, O at 1.82 Å", "unpaired_electrons_tried_in_either_method": [0], "starts": {"HSE06": 1, "r²SCAN": 6}, "largest_force_ev_per_angstrom": 0.016, "relaxed_positions_of_atoms_that_moved_over_0.15_angstrom": {"In7": [8.94, 6.78, 9.01], "In10": [10.18, 9.52, 10.19], "In12": [7.44, 2.46, 3.43], "In22": [10.07, 10.07, 7.15], "In23": [7.06, 6.02, 3.28], "In28": [6.49, 8.15, 6.32], "In30": [9.26, 10.71, 3.05], "In32": [9.79, 3.1, 0.93], "O43": [9.58, 5.34, 10.35], "O49": [8.44, 7.06, 2.1], "O50": [8.08, 10.08, 1.51], "O51": [-0.02, 7.42, 3.27], "O56": [8.72, 9.14, 4.38], "O60": [5.66, 7.07, 4.81], "O64": [8.31, 4.21, 2.63], "O66": [8.78, 6.33, 4.77], "O78": [8.7, 3.49, 5.17], "O84": [0.51, 5.4, 5.22], "O89": [8.23, 0.82, 4.6], "O91": [9.03, 1.5, 2.16], "O92": [0.22, 7.84, 0.44], "O95": [-0.08, 8.28, 5.86], "O97": [8.35, 8.27, 10.37], "O99": [7.27, 6.53, 7.74], "Ge105": [9.8, 7.78, 4.39]}}, {"charge": "0", "unpaired_electrons": 1, "carriers": "some spread over the cell", "bonds_of_the_added_Ge": "O at 1.74, O at 1.78, O at 1.81, O at 1.82 Å", "atoms_with_most_spin": [{"atom": "In16", "spin": 0.02, "from_the_added_atom_angstrom": 5.2, "bonds": "O at 2.07, O at 2.13, O at 2.16, O at 2.18, O at 2.36 Å"}], "unpaired_electrons_tried_in_either_method": [1], "starts": {"HSE06": 2, "r²SCAN": 11}, "largest_force_ev_per_angstrom": 0.015, "relaxed_positions_of_atoms_that_moved_over_0.15_angstrom": {"In7": [8.95, 6.77, 9.02], "In10": [10.19, 9.52, 10.18], "In12": [7.45, 2.46, 3.43], "In22": [10.05, 10.06, 7.15], "In23": [7.06, 6.02, 3.28], "In28": [6.52, 8.15, 6.31], "In30": [9.26, 10.71, 3.05], "In32": [9.79, 3.11, 0.94], "O43": [9.58, 5.33, 10.35], "O49": [8.44, 7.07, 2.1], "O50": [8.07, 10.09, 1.52], "O51": [-0.01, 7.42, 3.27], "O56": [8.71, 9.13, 4.38], "O60": [5.66, 7.07, 4.81], "O64": [8.32, 4.21, 2.62], "O66": [8.79, 6.32, 4.77], "O76": [3.14, 4.81, 5.06], "O78": [8.7, 3.49, 5.17], "O84": [0.51, 5.4, 5.22], "O89": [8.23, 0.82, 4.6], "O91": [9.03, 1.5, 2.16], "O92": [0.22, 7.84, 0.44], "O95": [-0.08, 8.28, 5.86], "O99": [7.27, 6.53, 7.74], "Ge105": [9.8, 7.78, 4.39]}}, {"charge": "−1", "unpaired_electrons": 0, "carriers": "some spread over the cell", "bonds_of_the_added_Ge": "O at 1.74, O at 1.78, O at 1.81, O at 1.82 Å", "unpaired_electrons_tried_in_either_method": [0, 2], "starts": {"HSE06": 1, "r²SCAN": 19}, "largest_force_ev_per_angstrom": 0.011, "relaxed_positions_of_atoms_that_moved_over_0.15_angstrom": {"In1": [7.03, 0.11, 6.15], "In7": [8.95, 6.77, 9.02], "In10": [10.2, 9.52, 10.18], "In12": [7.45, 2.46, 3.44], "In22": [10.03, 10.06, 7.15], "In23": [7.06, 6.02, 3.28], "In28": [6.54, 8.15, 6.3], "In30": [9.26, 10.7, 3.06], "In32": [9.79, 3.12, 0.94], "O43": [9.58, 5.32, 10.36], "O49": [8.44, 7.06, 2.1], "O50": [8.07, 10.09, 1.52], "O51": [-0.01, 7.42, 3.26], "O56": [8.71, 9.12, 4.38], "O60": [5.67, 7.07, 4.8], "O61": [10.04, 8.45, 8.38], "O64": [8.33, 4.21, 2.61], "O66": [8.8, 6.32, 4.77], "O73": [7.57, 9.59, 7.3], "O76": [3.14, 4.81, 5.06], "O78": [8.7, 3.48, 5.17], "O84": [0.52, 5.41, 5.23], "O89": [8.23, 0.82, 4.6], "O91": [9.03, 1.5, 2.15], "O92": [0.23, 7.84, 0.44], "O95": [-0.08, 8.28, 5.86], "O99": [7.28, 6.53, 7.75], "Ge105": [9.8, 7.78, 4.38]}}]}